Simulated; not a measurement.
{"formula": "Gd2S3", "space_group": "Pnma", "property": "orbital make-up of the electronic states", "method": {"name": "r²SCAN, with Löwdin's projections of the states", "program": "our DFT code", "known_error": "In our tests on 61 crystals, our DFT code and VASP agreed within 0.05 eV on a centre and 1 point on a share nine times in ten, but another choice of orbitals often changes a share by 10 to 60% of itself, and typically moves a centre by 0.1 eV, or by 0.3 for an early metal's d and 0.7 for a metal's p."}, "notes": ["Our DFT code projects the states on free atoms' orbitals, made orthogonal by Löwdin's method, and our own script averages over energy, so counts and shares are approximate.", "A shell's centre is the mean energy of the middle 80% of its filled states, over all its element's atoms, and its marks are the means around their 10% and 90% points. Its count includes its share of the bonds, so a formally empty shell has one too.", "r²SCAN puts Gd's filled 4f states about 3 eV too high, and its empty ones too low.", "Energies are from the valence-band top, and states are counted down to −12 eV, or −17 for Gd 5d and S 3p. A shell may have gaps between its marks, so its centre is a mean and needn't be a level. Weight in a distant band can pull a mark far out, and the centre too.", "The shares of the highest filled and the lowest empty state are means over any states that are degenerate with them. Those within 0.3 eV can differ, since a flatter band nearby can outweigh that state.", "The rest of the states lies in shells that aren't named, such as most elements' outer s, or in no orbital, as between the atoms. Most metals' empty p shells aren't projected on, so their neighbours' counts and shares take in part of that weight.", "The d shell of Gd is wide enough to take in part of the neighbours' states, so its weight in the filled states can be too high.", "These states are calculated without spin–orbit coupling, which would split Gd 4f.", "The remaining notes are on the crystal's structure and ground state.", "r²SCAN can choose the wrong magnetic order, or give one to a crystal that really has none."], "structure": {"cell": {"a": 7.373, "b": 3.939, "c": 15.319}, "sites": [["Gd", "4c", 0.1412, 0.25, 0.2048], ["Gd", "4c", 0.2657, 0.25, 0.9572], ["S", "4c", 0.0107, 0.25, 0.3922], ["S", "4c", 0.1504, 0.25, 0.7813], ["S", "4c", 0.3754, 0.25, 0.5677]], "relaxed_in": "r²SCAN", "starting_structure": "a measured one from the Crystallography Open Database"}, "values": {"filled_shells": {"Gd 5d": {"electrons_per_atom": 1.8, "centre_eV": null, "lower_mark_eV": null, "upper_mark_eV": -1.1}, "Gd 4f": {"electrons_per_atom": 7.1, "centre_eV": -4.48, "lower_mark_eV": -4.8, "upper_mark_eV": -4.2}, "S 3p": {"electrons_per_atom": 4.7, "centre_eV": -2.2, "lower_mark_eV": -3.9, "upper_mark_eV": -0.7}}, "shares_within_0.3_eV_of_the_valence_band_top_percent": {"S 3p": 88, "Gd 5d": 6, "Gd 4f": 3, "the rest": 2}, "shares_within_0.3_eV_of_the_conduction_band_bottom_percent": {"Gd 5d": 76, "S 3p": 8, "Gd 4f": 7, "the rest": 8}, "shares_of_the_highest_filled_state_percent": {"S 3p": 89, "Gd 5d": 6, "Gd 4f": 3, "the rest": 2}, "shares_of_the_lowest_empty_state_percent": {"Gd 5d": 81, "S 3p": 5, "Gd 4f": 5, "the rest": 9}}, "ground_state": {"method": "r²SCAN", "program": "our DFT code", "energy_above_hull_meV_per_atom": 0, "magnetic_order": "antiferromagnetic"}, "notes_on_the_results": {"notes": ["Part of Gd 5d lies far down, among the s bands, which pull its lower mark down to −11.8 eV, and can pull its centre too, which comes out at −3.59 eV, so neither is given as a value.", "The remaining notes are on the crystal's structure and ground state.", "At its size, the gap in r²SCAN is typically 20 to 40% too narrow, by our tests, and can be under half the real one."]}, "run_times": {"this_property": ["Our DFT code, r²SCAN single point with density of states (20 atoms, 84 k-points, 448-point k-mesh for the density of states, spin-polarised): 4.0 min on 16 vCPUs (AMD EPYC)."]}}